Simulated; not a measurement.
{"formula": "GaTiSnCl6", "space_group": "C2", "property": "refractive index and optical absorption", "method": {"name": "r²SCAN+U+rVV10 by independent particles, moved to HSE06's gap, without excitons, local fields, phonons or spin–orbit coupling", "program": "dft", "known_error": "We have no test on magnets, and in our tests on 54 other crystals with direct gaps over 1.2 eV, it missed the refractive index measured below the gap by 3% on average."}, "notes": ["In a magnet one shift for all transitions is crude, and those within an ion's own shell, which colour many such crystals, are missing.", "HSE06 can hold up moments and open a false gap in a compound that is really a metal, as many with one d electron or a mixed valence are.", "The onsets share the error of HSE06's gap. In our tests on 44 magnetic insulators of 3d metals, HSE06 missed the measured gap, mostly an edge of absorption, by 0.7 eV on average, and was usually too wide.", "Coordinates of k are in the reciprocal axes of the conventional cell.", "The remaining notes are on the crystal's structure and ground state.", "In our tests on five chlorides and bromides, the gap in r²SCAN with a U was up to 1.5 eV too narrow.", "r²SCAN+U+rVV10 can choose the wrong magnetic order, or give one to a crystal that really has none.", "A U can give moments to a compound with one d electron that really has none, as it does the metal SrVO₃, and VO₂, whose ions really pair.", "With a U, an order of the d orbitals can distort a crystal far more than it really does."], "caution": "The crystal's structure or ground state is in some doubt; see the notes after the results.", "values": {"refractive_index_at_long_wavelengths": 2.04, "electronic_permittivity": 4.17, "refractive_index_at_589_nm": 2.15, "refractive_index_at_589_nm_by_polarisation": {"at 17° from c": 2.07, "along b": 2.09, "at 15° from a": 2.29}, "birefringence_at_long_wavelengths": 0.165, "birefringence_at_589_nm": 0.224, "abbe_number": null, "onset_of_direct_absorption_at_1_per_μm_eV": 2.58, "onset_above_band_gap_eV": 0.16, "onset_of_direct_absorption_at_10_per_μm_eV": 3.42, "direct_absorption_at_589_nm_per_μm": 0, "efficiency_of_an_ideal_solar_cell_0.5_μm_thick_by_direct_absorption_percent": 8.5}, "structure": {"cell": {"a": 7.357, "b": 11.058, "c": 6.077, "beta": 91.56}, "sites": [["Ga", "2a", 0, 0, 0], ["Ti", "2b", 0, 0.3227, 0.5], ["Sn", "2b", 0, 0.6714, 0.5], ["Cl", "4c", 0.1461, 0.4861, 0.7252], ["Cl", "4c", 0.1669, 0.1682, 0.723], ["Cl", "4c", 0.2371, 0.3212, 0.2442]], "relaxed_in": "r²SCAN+U+rVV10 (U = 1.4 eV on Ti)", "starting_structure": "a calculated one from the Alexandria database"}, "ground_state": {"method": "r²SCAN+U+rVV10", "program": "dft", "energy_above_hull_meV_per_atom": 85, "magnetic_order": "ferromagnetic", "kind_of_order_is_decided_in_this_method": false}, "notes_on_the_results": {"notes": ["Every transition is moved up by 0.86 eV, which makes the least direct gap 2.52 eV, as in HSE06. The band gap in HSE06 is 2.42 eV, and without phonons nothing is absorbed between the two.", "The transition across r²SCAN+U+rVV10's least direct gap, at the zone-boundary point k = (0, 1, 0), is forbidden or nearly so: its Kane energy 2|p|²/m is under 0.01 eV. The first transition at that point whose mean Kane energy is 1 eV or more lies 2.96 eV higher.", "The polarisations' onsets lie close together: their spread, from where one reaches 1 per μm to where all do, is 0.05 eV.", "Up to 10 eV, the mean ε₂, smoothed by 0.1 eV, has peaks of 0.63 at 2.8 eV, 1.2 at 3.5 eV, 2.2 at 4.0 eV and 5.5 at 7.4 eV.", "The mean index rises by 0.1618 from 656 to 486 nm, for an Abbe number of 7.1, which doesn't count, since the crystal absorbs at or near those wavelengths.", "Sunlight (AM1.5G) offers 7.2 mA/cm² above the band gap of 2.42 eV, of which a film 500 nm thick on a mirror, with no reflection at its front, absorbs 4.4 by direct transitions. With only the radiative loss of a perfect absorber with that gap, a film's efficiency would be 8.5%.", "The remaining notes are on the crystal's structure and ground state.", "The crystal's relaxation began in space group P312 with 9 atoms in the primitive cell, and didn't keep that symmetry.", "The magnetic order is undecided, since the lowest states are too close to rank with confidence.", "The gap depends on the order: in r²SCAN+U+rVV10 and on the same k-points, another state, with opposed spins and no net moment, has a gap that is 0.16 eV wider."]}, "run_times": {"this_property": ["HSE06 single point with band energies (9 atoms, 36 k-points, bands at 7 k-points, spin-polarised): 20 s on 16 vCPUs (AMD EPYC).", "r²SCAN+U+rVV10 single point with independent-particle optics (9 atoms, 192 k-points, 96-point k-mesh for the optics, 91 bands, k·p interpolation between the k-points, spin-polarised): 78 s on 16 vCPUs (Intel Xeon).", "r²SCAN+U+rVV10 single point with independent-particle optics (9 atoms, 192 k-points, 1 k-point for the optics, 22 empty bands, spin-polarised): 27 s on 16 vCPUs (AMD EPYC).", "Together these used 33 vCPU-minutes."]}}